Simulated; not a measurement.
{"material": "amorphous Si₈₀Al₂₀ oxynitride with 80% N", "nominal_atomic_percent": {"Al": 8.48, "N": 46.06, "O": 11.52, "Si": 33.94}, "how_its_cells_were_made": "The learned potential PET-MAD-S 1.6 cooled 6 melts of about 99 atoms (starting temperature 3900 to 4200 K) at 87 to 92 K/ps, with its pressure corrected to DFT's, to 45% of their starting temperature, and then to 300 K in a few ps. VASP, in r²SCAN+rVV10 without spin, then relaxed each glass's atoms and volume at 0 K. Springs kept the hot anions from pairing. So fast a quench leaves more disorder than a real glass has, and the composition may really crystallise or unmix.", "cells": 6, "density": {"method": "The volume that VASP's r²SCAN+rVV10 gave after the learned potential's quench.", "known_error": "It was 4% from the measured density (root mean square) in 45 oxide glasses and dense films.", "g_per_cm3": 2.97}, "thermal_conductivity": {"method": "Calculated by the harmonic theory of Allen and Feldman, in r²SCAN+rVV10 without spin, by our plane-wave PAW DFT code. That relaxed each cell's atoms again at its volume, to 0.003 eV/Å, and found its force constants by perturbation theory, at 500 eV and Γ. They were interpolated to 4×4×4 wavevectors, with the long-ranged forces of the Born charges. A mode's diffusivity sums its couplings to the others by the heat flux, and we gave that sum's delta function a Gaussian's standard deviation of 1.8 meV, which is four spacings of the lower half of the modes. The modes have Bose–Einstein statistics, and the structure is frozen at every temperature. Anharmonicity, the long free paths of sound waves, any electrons' heat and a film's interfaces are left out.", "known_error": "It usually reads low, and it failed its check on films. For about 55 bulk oxide glasses at room temperature, it gave a median 0.8 of the measured value, and 0.65 to 1.1 for eight in ten. About a quarter of those were measured as diffusivities, which we multiplied by our own heat capacities. For 19 oxide and nitride films the median was 0.8 too, but that range was 0.5 to 1.6, and it predicted the changes between one laboratory's films no better than assuming none. In–Zn and In–Ga–Zn oxides read 0.45 to 0.75, and no oxide of Hf or Zr could be checked. Other temperatures are nearly unchecked, and the cold values can be much lower still, as Si₃N₄'s was at 100 K.", "numerical_tests": "In tests on three to fourteen oxide cells each, other k-points, a higher cutoff or HSE06 moved the value at 300 K by under 2%. Twice the atoms moved Al₂O₃'s by 2%, and SiO₂'s by −1 ± 8%. VASP's force constants, with our own sum, agreed within 3% in two cells.", "cautions": ["Some of these results are doubtful; see the notes after them."], "at_300_k_w_per_m_k": 1.35, "its_standard_error_over_the_cells": 0.03, "by_cell_at_300_k_w_per_m_k": {"1": 1.36, "2": 1.37, "3": 1.49, "4": 1.31, "5": 1.23, "6": 1.37}, "thermal_diffusivity_at_300_k_mm2_per_s": 0.647, "by_temperature_w_per_m_k": {"100 K": 0.493, "150 K": 0.801, "200 K": 1.04, "250 K": 1.22, "300 K": 1.35, "400 K": 1.54, "500 K": 1.64, "600 K": 1.71}, "notes_on_the_results": {"cautions": ["In every cell, halving or doubling the Gaussian changes the value at 100 K by 12 to 17%."]}}, "minimum_thermal_conductivity": {"method": "Cahill and Pohl's formula, for comparison, with the speeds of sound from Voigt's averages of VASP's r²SCAN+rVV10 elastic constants. For those a learned potential proposed how the ions follow a strain.", "known_error": "For about 75 oxides and nitrides, the value at 300 K was a median 1.0 times the measured one, and 0.7 to 1.6 for eight in ten. Such cells' Young's moduli average about a fifth under the measured ones, so the speeds are probably a tenth low.", "longitudinal_and_transverse_speeds_km_per_s": [9.31, 5.34], "at_300_k_w_per_m_k": 1.5, "at_high_temperature_w_per_m_k": 2.2}, "thermodynamics": {"method": "Our harmonic sums over the same r²SCAN+rVV10 modes of our DFT code, at constant volume.", "known_error": "They weren't checked against measurements. They leave out anharmonicity, expansion, the glass transition and the configurational entropy.", "heat_capacity_j_per_g_k": {"100 K": 0.177, "150 K": 0.331, "200 K": 0.474, "250 K": 0.599, "300 K": 0.704, "400 K": 0.862, "500 K": 0.965, "600 K": 1.03}, "vibrational_entropy_at_300_k_j_per_k_and_mole_of_atoms": 10.8, "zero_point_energy_mev_per_atom": 108.0}, "vibrations": {"method": "Our sums over the same harmonic r²SCAN+rVV10 modes and Allen–Feldman diffusivities of our DFT code, with the cells pooled. A participation ratio is 1 where all atoms share a mode's energy equally.", "known_error": "They weren't checked against measurements. In four cells of various glasses, VASP's wavenumbers agreed within about 5 cm⁻¹ (root mean square). So small a cell describes the lowest band poorly, and overstates a localised mode's participation ratio.", "columns": ["per cent of the modes", "their mean diffusivity in mm²/s", "per cent of the conductivity at 300 K", "their mean participation ratio at Γ", "per cent of the infrared intensity at Γ, by the Born charges of every cell"], "by_wavenumber_per_cm": {"0 to 100": [1.2, 2.201, 7.2, 0.15, 0.2], "100 to 200": [7.7, 0.976, 19.5, 0.45, 0.7], "200 to 300": [12.4, 0.777, 23.1, 0.47, 1.4], "300 to 400": [13.4, 0.702, 20.4, 0.48, 3.6], "400 to 500": [11.9, 0.571, 12.8, 0.47, 6.9], "500 to 600": [8.9, 0.5, 7.0, 0.44, 6.6], "600 to 700": [9.1, 0.371, 4.4, 0.37, 7.8], "700 to 800": [8.5, 0.228, 2.0, 0.29, 16.0], "800 to 900": [8.8, 0.222, 1.5, 0.23, 24.3], "900 to 1000": [7.5, 0.236, 1.1, 0.21, 16.1], "1000 to 1100": [6.2, 0.247, 0.7, 0.16, 10.4], "1100 to 1200": [3.6, 0.209, 0.3, 0.09, 4.8], "1200 to 1300": [0.8, 0.109, 0.0, 0.04, 1.1], "1300 to 1400": [0.1, 0.039, 0.0, 0.02, 0.4]}}, "dielectric_response": {"method": "Perturbation theory in r²SCAN+rVV10 by our DFT code, on a shifted 2×2×2 mesh, with the ions' part from the harmonic modes at Γ. One soft mode can dominate that part in a cell, so these are medians over every cell.", "known_error": "These weren't themselves checked against measurements. In 356 oxide cells both constants were a median 2% above those of a method in VASP, whose static constant erred by about 25% against measured oxides. That one was 1.6 to 1.8 times too high for five of nine films with much La or Zr, and only 0.4 to 0.6 of the four highest measured constants, those of Nb₂O₅, SrTa₂O₆, LaLuO₃ and a bismuth borate.", "electronic_dielectric_constant": 3.79, "static_dielectric_constant": 8.22, "mean_born_charges_e": {"Al": 2.77, "N": -2.39, "O": -2.03, "Si": 3.24}}, "run_times": ["r²SCAN+rVV10 relaxation, perturbation theory with a field and Allen–Feldman sums in our DFT code, 6 runs (99 atoms): 313 to 366 s each on 16 vCPUs (AMD EPYC)."]}